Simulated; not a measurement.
{"formula": "GeO2", "crystal": "rutile GeO2", "space_group": "P4_2/mnm", "property": "how much a point defect lowers the lattice thermal conductivity", "of": {"defect": "P on Ge's site", "site": "2a (0, 0, 0)", "charge": 1, "unpaired_electrons": 0, "guest's_distance_from_that_site_in_r²SCAN_Å": 0.0, "masses_amu": {"P": 31.0, "Ge": 72.6}, "1e20_per_cm3_as_percent_of_the_atoms": 0.094}, "series": ["Defects on Ge's site in rutile GeO2, at a charge of +1, as scatterers of heat", "P on Ge's site in rutile GeO2, at each charge, as a scatterer of heat", "P on Ge's site in different crystals, at a charge of +1, as a scatterer of heat"], "method": {"programs": "VASP 6.6.1 for the forces, phono3py 4.13 for three-phonon scattering and the Boltzmann equation, FourPhonon 1.3 for four-phonon scattering, and our own scripts for the sum over the three lowest branches, isotope scattering (by Tamura's formula), relaxations, force constants and T-matrix", "steps": ["The defect's spin and starting structure were taken from a separate search of ours in VASP, among several structures. By that search's energies in r²SCAN, set against HSE06's band edges, this is its stable charge for Fermi levels from 0 to 3.73 eV above the valence-band top, in a gap of 3.76 eV.", "It was relaxed in r²SCAN in supercells of 72 and 192 sites, and from r²SCAN's structure in HSE06 and in PBEsol in 72, each at that method's own lattice constants, in a uniform background charge. Its distances and stretching constants are given for the large supercell in r²SCAN, and for the small one in the other two.", "In each of those, force constants were calculated for the guest and its first neighbours, and for any far-moved or spin-bearing atoms and their neighbours, by moves of ±0.02 Å, with symmetry used for equivalent atoms. In r²SCAN's small supercell that was done for the nearest 9 atoms, out to about the second neighbours, and every method takes the outer ones' part from there. HSE06 and PBEsol take the change from the small supercell to the large one from r²SCAN. Further out, to about 8 Å, the change in the force constants comes from the defect's strain and the pure crystal's third-order constants.", "Each phonon's rate of scattering is the T-matrix's, which holds to all orders for one defect in an endless crystal (after Mingo and others, 2010). It's averaged over the defect's orientations, multiplied by the concentration, and added to the phonon's other rates. A rate that is given for a frequency is a weighted mean over the phonons within about 12% of it, each scaled to it as the fourth power (or within about 20% and as the square, for the pure crystal's). So near a sharp resonance it can be far from the rate at that very frequency. Mass and bonds interfere, so their separate parts don't add up to the whole. A resonance here is a frequency at which one scattering channel's phase shift rises through an odd multiple of π/2, where that channel scatters as strongly as it can. It may be sharp or very broad, and is counted only if the shift goes on by at least 0.1π before it falls back. The shifts are found with the crystal's spectrum smoothed over about 0.2% of its highest frequency, so a resonance that needs a sharper feature of that spectrum, such as a flat band's edge, isn't counted. In 200 tests on coarser grids of frequencies and wavevectors, 96% gave the same result within 3%. In the others the lowest resonance moved by up to 60%, or was found on only one grid.", "The pure crystal was relaxed in each method, at 0 K and with no thermal expansion. HSE06's was relaxed in r²SCAN with the hybrid's change in the forces and stress added, as found in a supercell of 72 atoms.", "Its harmonic force constants come from moving each atom by ±0.02 Å, in r²SCAN in a supercell of 192 atoms. HSE06's and PBEsol's are those, plus the method's own difference from r²SCAN in 72 atoms. Each supercell has one k-point, away from Γ, and a cutoff of 420 eV. The host's Ge has its d shell in the PAW core. The dipoles' long-range part has VASP's Born charges in PBEsol, and the electronic permittivity in r²SCAN from our DFT code. It's multiplied by 1.07 in HSE06 and 0.89 in PBEsol, as fitted to their distant force constants.", "Its third- and fourth-order constants were fitted to the forces in small, randomly shaken supercells, in r²SCAN and in PBEsol. HSE06 has no fit of its own. It takes r²SCAN's, with the third order multiplied by 0.98, the ratio of the two methods' cubic forces in one shaken supercell.", "The conductivity is the lattice's alone, with three-phonon, four-phonon and natural isotope scattering, and is a mean over directions unless one is named. Relaxation times were summed over a mesh of 5,625 wavevectors, except in the three lowest branches, which our own script summed over 6,000 distinct ones that crowd towards Γ. There the three- and four-phonon rates are interpolated, with the three-phonon ones near Γ calculated on meshes two and four times as fine. For longer waves than were calculated, both are taken to fall as the square of the frequency. What the full solution of the Boltzmann equation adds to the relaxation times' result was taken from a mesh of 1,053 wavevectors, and the tunnelling between branches was added."], "known_error": "This method missed our pass mark against measurements at 300 K. For 11 impurities that give few free carriers, r²SCAN's added thermal resistivity is typically off by a factor of 1.6, either way, where the mark was 1.5. The worst three are off by 2.5 to 3, and the conductivity itself typically by 22%. Of 21 pairs of their samples that differ clearly, 15 are in the right order. A twelfth impurity gave no result. No oxide is in that check. It's much worse for dopants that give free carriers. For five in Si, 3C-SiC and GaN, the measured added resistivity is typically four times r²SCAN's, and can be far more, probably because the carriers' own scattering is left out. So these values aren't those of a crystal with that many free carriers. The change in the force constants is cut off beyond the nearest atoms, in every method alike. Against r²SCAN's own forces for a frozen sound wave, on ten dopants, that put the bonds' part of the scattering off by about 10% in the middle of the acoustic band, and by a typical factor of 1.5 (2.7 at worst) at the lowest frequencies tested, either way. Against published calculations of 12 defects, r²SCAN's added resistivity is within 40% for nine. For three shallow dopants it's about two to four times smaller than theirs, which we haven't explained."}, "results": {"r²SCAN": {"mean_conductivity_at_300_K_without_free_carriers_W_per_m_K": {"pure": 53.2, "1e17 per cm³": 53.2, "1e18 per cm³": 53.1, "1e19 per cm³": 52.4, "1e20 per cm³": 46.7, "1e21 per cm³": 28.3}, "defects_per_cm3_that_lower_it_by": {"a tenth": 7.8e+19, "half": "over 1e21"}, "with_1e20_defects_per_cm3": {"fall_at_300_K_percent": 12, "added_thermal_resistivity_at_300_K_m_K_per_kW": 2.6, "conductivity_at_300_K_with_part_of_the_scattering_W_per_m_K": {"the change of mass alone": 50.3, "the change of the bonds alone": 47.4}, "other_conductivities_W_per_m_K": {"across c, at 300 K": {"pure": 44.8, "with_defects": 39.6}, "along c, at 300 K": {"pure": 69.9, "with_defects": 61.0}, "at 200 K": {"pure": 94.8, "with_defects": 76.9}, "at 400 K": {"pure": 36.8, "with_defects": 33.6}, "at 600 K": {"pure": 22.9, "with_defects": 21.6}, "with boundaries that limit free paths to 20 nm, at 300 K": {"pure": 15.3, "with_defects": 13.8}, "with boundaries that limit free paths to 100 nm, at 300 K": {"pure": 28.5, "with_defects": 24.6}, "with boundaries that limit free paths to 1000 nm, at 300 K": {"pure": 43.2, "with_defects": 37.3}}, "below_which_half_of_the_heat_is_carried_by_relaxation_times_at_300_K": {"frequency_THz": {"pure": 4.1}, "free_path_nm": {"pure": 68}}, "mean_scattering_rates_of_phonons_at_300_K_per_ns": {"1.5 THz": {"by_the_defects": 0.17, "by_their_mass_alone": 0.049, "by_their_bonds_alone": 0.12, "in_the_pure_crystal": 12}, "2 THz": {"by_the_defects": 0.55, "by_their_mass_alone": 0.15, "by_their_bonds_alone": 0.38, "in_the_pure_crystal": 22}, "3 THz": {"by_the_defects": 3.1, "by_their_mass_alone": 0.8, "by_their_bonds_alone": 2.4, "in_the_pure_crystal": 47}, "4 THz": {"by_the_defects": 13, "by_their_mass_alone": 3.2, "by_their_bonds_alone": 12, "in_the_pure_crystal": 77}, "6 THz": {"by_the_defects": 58, "by_their_mass_alone": 25, "by_their_bonds_alone": 59, "in_the_pure_crystal": 200}, "8 THz": {"by_the_defects": 81, "by_their_mass_alone": 48, "by_their_bonds_alone": 63, "in_the_pure_crystal": 260}}}, "lowest_resonance": {"frequency_THz": 6.2}, "the_guest's_neighbours": [{"to": "4 O", "distance_Å": 1.73, "stretching_constant_eV_per_Å2": 4.2}, {"to": "2 O", "distance_Å": 1.79, "stretching_constant_eV_per_Å2": -0.9}], "Ge's_neighbours_in_the_pure_crystal": [{"to": "4 O", "distance_Å": 1.89, "stretching_constant_eV_per_Å2": 8.7}, {"to": "2 O", "distance_Å": 1.91, "stretching_constant_eV_per_Å2": 6.1}], "principal_stiffnesses_against_moving_that_atom_alone_eV_per_Å2": {"P": [20.4, 30.3, 38.5], "Ge in the pure crystal": [23.8, 25.5, 39.6]}}, "HSE06": {"mean_conductivity_at_300_K_without_free_carriers_W_per_m_K": {"pure": 51.7, "1e17 per cm³": 51.6, "1e18 per cm³": 51.6, "1e19 per cm³": 50.9, "1e20 per cm³": 45.4, "1e21 per cm³": 27.7}, "defects_per_cm3_that_lower_it_by": {"a tenth": 7.9e+19, "half": "over 1e21"}, "with_1e20_defects_per_cm3": {"fall_at_300_K_percent": 12, "added_thermal_resistivity_at_300_K_m_K_per_kW": 2.6, "conductivity_at_300_K_with_part_of_the_scattering_W_per_m_K": {"the change of mass alone": 48.9, "the change of the bonds alone": 46.4}, "other_conductivities_W_per_m_K": {"across c, at 300 K": {"pure": 43.1, "with_defects": 38.2}, "along c, at 300 K": {"pure": 68.7, "with_defects": 59.9}, "at 200 K": {"pure": 91.6, "with_defects": 74.5}, "at 400 K": {"pure": 35.8, "with_defects": 32.7}, "at 600 K": {"pure": 22.4, "with_defects": 21.2}, "with boundaries that limit free paths to 20 nm, at 300 K": {"pure": 15.3, "with_defects": 13.7}, "with boundaries that limit free paths to 100 nm, at 300 K": {"pure": 27.9, "with_defects": 24.1}, "with boundaries that limit free paths to 1000 nm, at 300 K": {"pure": 42.1, "with_defects": 36.4}}, "below_which_half_of_the_heat_is_carried_by_relaxation_times_at_300_K": {"frequency_THz": {"pure": 4.1}, "free_path_nm": {"pure": 66}}, "mean_scattering_rates_of_phonons_at_300_K_per_ns": {"1.5 THz": {"by_the_defects": 0.16, "by_their_mass_alone": 0.049, "by_their_bonds_alone": 0.11, "in_the_pure_crystal": 13}, "2 THz": {"by_the_defects": 0.53, "by_their_mass_alone": 0.15, "by_their_bonds_alone": 0.35, "in_the_pure_crystal": 22}, "3 THz": {"by_the_defects": 3.2, "by_their_mass_alone": 0.81, "by_their_bonds_alone": 2.3, "in_the_pure_crystal": 49}, "4 THz": {"by_the_defects": 14, "by_their_mass_alone": 3.3, "by_their_bonds_alone": 11, "in_the_pure_crystal": 82}, "6 THz": {"by_the_defects": 62, "by_their_mass_alone": 27, "by_their_bonds_alone": 56, "in_the_pure_crystal": 220}, "8 THz": {"by_the_defects": 86, "by_their_mass_alone": 50, "by_their_bonds_alone": 62, "in_the_pure_crystal": 270}}}, "lowest_resonance": {"frequency_THz": 6.2}, "the_guest's_neighbours": [{"to": "4 O", "distance_Å": 1.72, "stretching_constant_eV_per_Å2": 5.0}, {"to": "2 O", "distance_Å": 1.78, "stretching_constant_eV_per_Å2": -0.5}], "Ge's_neighbours_in_the_pure_crystal": [{"to": "4 O", "distance_Å": 1.88, "stretching_constant_eV_per_Å2": 8.5}, {"to": "2 O", "distance_Å": 1.91, "stretching_constant_eV_per_Å2": 5.4}], "principal_stiffnesses_against_moving_that_atom_alone_eV_per_Å2": {"P": [22.4, 33.2, 41.8], "Ge in the pure crystal": [23.2, 25.6, 39.7]}}, "PBEsol": {"mean_conductivity_at_300_K_without_free_carriers_W_per_m_K": {"pure": 44.9, "1e17 per cm³": 44.9, "1e18 per cm³": 44.8, "1e19 per cm³": 44.2, "1e20 per cm³": 39.7, "1e21 per cm³": 24.5}, "defects_per_cm3_that_lower_it_by": {"a tenth": 8.4e+19, "half": "over 1e21"}, "with_1e20_defects_per_cm3": {"fall_at_300_K_percent": 11, "added_thermal_resistivity_at_300_K_m_K_per_kW": 2.9, "conductivity_at_300_K_with_part_of_the_scattering_W_per_m_K": {"the change of mass alone": 42.5, "the change of the bonds alone": 40.4}, "other_conductivities_W_per_m_K": {"across c, at 300 K": {"pure": 37.7, "with_defects": 33.6}, "along c, at 300 K": {"pure": 59.1, "with_defects": 51.9}, "at 200 K": {"pure": 78.8, "with_defects": 64.6}, "at 400 K": {"pure": 31.2, "with_defects": 28.7}, "at 600 K": {"pure": 19.5, "with_defects": 18.5}, "with boundaries that limit free paths to 20 nm, at 300 K": {"pure": 13.9, "with_defects": 12.6}, "with boundaries that limit free paths to 100 nm, at 300 K": {"pure": 25.1, "with_defects": 21.9}, "with boundaries that limit free paths to 1000 nm, at 300 K": {"pure": 37.1, "with_defects": 32.3}}, "below_which_half_of_the_heat_is_carried_by_relaxation_times_at_300_K": {"frequency_THz": {"pure": 4.0}, "free_path_nm": {"pure": 59}}, "mean_scattering_rates_of_phonons_at_300_K_per_ns": {"1.5 THz": {"by_the_defects": 0.2, "by_their_mass_alone": 0.06, "by_their_bonds_alone": 0.13, "in_the_pure_crystal": 17}, "2 THz": {"by_the_defects": 0.63, "by_their_mass_alone": 0.19, "by_their_bonds_alone": 0.42, "in_the_pure_crystal": 29}, "3 THz": {"by_the_defects": 3.7, "by_their_mass_alone": 1.0, "by_their_bonds_alone": 2.6, "in_the_pure_crystal": 55}, "4 THz": {"by_the_defects": 17, "by_their_mass_alone": 4.3, "by_their_bonds_alone": 14, "in_the_pure_crystal": 94}, "6 THz": {"by_the_defects": 55, "by_their_mass_alone": 26, "by_their_bonds_alone": 50, "in_the_pure_crystal": 220}, "8 THz": {"by_the_defects": 63, "by_their_mass_alone": 33, "by_their_bonds_alone": 51, "in_the_pure_crystal": 240}}}, "lowest_resonance": {"frequency_THz": 5.8}, "the_guest's_neighbours": [{"to": "4 O", "distance_Å": 1.74, "stretching_constant_eV_per_Å2": 4.4}, {"to": "2 O", "distance_Å": 1.79, "stretching_constant_eV_per_Å2": -0.4}], "Ge's_neighbours_in_the_pure_crystal": [{"to": "4 O", "distance_Å": 1.9, "stretching_constant_eV_per_Å2": 8.0}, {"to": "2 O", "distance_Å": 1.93, "stretching_constant_eV_per_Å2": 5.4}], "principal_stiffnesses_against_moving_that_atom_alone_eV_per_Å2": {"P": [19.6, 29.2, 37.1], "Ge in the pure crystal": [21.4, 23.1, 36.2]}}}, "agreement": "At 300 K, 1e20 of these defects per cm³ lower the mean conductivity by 12% in r²SCAN, 12% in HSE06 and 11% in PBEsol. So the methods agree closely on the added resistivity, whose largest value is 1.11 times the smallest. Beside that of the Ge that it replaces, the guest's mean stiffness is the same in r²SCAN, 10% higher in HSE06 and 6% higher in PBEsol. In every method the change of the bonds alone scatters more than that of mass. The lowest resonance is at 6.2 THz in r²SCAN, 6.2 THz in HSE06 and 5.8 THz in PBEsol.", "structure": {"host": {"cell_in_Å": {"r²SCAN": {"a": 4.421, "c": 2.888}, "HSE06": {"a": 4.417, "c": 2.879}, "PBEsol": {"a": 4.449, "c": 2.909}}, "sites_in_r²SCAN": [["Ge", "2a", 0.0, 0.0, 0.0], ["O", "4f", 0.3057, 0.3057, 0.0]], "starting_structure": "a measured one from the Crystallography Open Database"}, "the_guest's_place_in_r²SCAN_as_fractions_of_the_cell": [0.0, 0.0, 0.0], "nearby_atoms_in_r²SCAN_in_Å_from_the_guest_with_x_along_a_and_y_in_the_plane_of_a_and_b": [["P", 0.0, 0.0, 0.0], ["O", 0.81, -0.81, 1.29], ["O", -0.81, 0.81, 1.29], ["O", 0.81, -0.81, -1.29], ["O", -0.81, 0.81, -1.29], ["O", 1.26, 1.26, 0.0], ["O", -1.26, -1.26, 0.0], ["Ge", 0.0, 0.0, 2.86], ["Ge", 0.0, 0.0, -2.86]]}, "notes": {"on all the methods": ["These values are for this defect alone, spread at random, with no clusters or precipitates. The higher concentrations may be far more than the crystal can dissolve.", "A charged defect comes with free carriers or with other defects that balance its charge, and their own scattering is left out, as is any heat that carriers conduct. For a shallow dopant, the free carriers can scatter more than the dopant does.", "The charge's pull on the ions is included only within the supercell. In 16 tests in r²SCAN, carrying it on to 11 Å by Coulomb's law typically raised the added resistivity by about 10% (from −4 to +21%), so it's probably a little low here, unless other charges screen that pull. The rates at the lowest frequencies typically rose by half, and at most nearly threefold, while some others fell. In 56 more tests it moved the lowest resonance by over 10% in about a tenth, and at most by a factor of two.", "Spin–orbit coupling is left out.", "In r²SCAN, the added resistivity at 1e20 per cm³ changes by 1.3% without the finest mesh of wavevectors, by relaxation times, and by 4.6% if the second neighbours' own force constants come from the strain alone.", "The pure crystal's own force constants and scattering rates were calculated once beforehand, in 280 core-hours, which the runs below leave out.", "VASP prints its BRMIX warning once in a charged cell's first, rough run, since that starts from neutral atoms' density. That one is harmless."]}, "run_times": ["r²SCAN relaxation in VASP (72 atoms): 382 s on 16 vCPUs (Intel Xeon).", "r²SCAN force constants in VASP (72 atoms): 870 s on 16 vCPUs (AMD EPYC).", "the change in the force constants, and the supercell's stability, 4 runs: 1 to 2 s each on 4 vCPUs (AMD EPYC).", "r²SCAN relaxation in VASP (192 atoms): 1,437 s on 32 vCPUs (AMD EPYC).", "r²SCAN force constants in VASP, 3 runs (192 atoms): 1,202 to 1,768 s each on 32 vCPUs (AMD EPYC, Intel Xeon).", "the T-matrix, and the Boltzmann equation in phono3py, 3 runs: 223 to 335 s each on 16 vCPUs (Intel Xeon).", "the scattering's phase shifts, for any resonances, 3 runs: 77 to 88 s each on 16 vCPUs (AMD EPYC).", "HSE06 relaxation in VASP (72 atoms): 495 s on 16 vCPUs (AMD EPYC).", "HSE06 force constants in VASP (72 atoms): 2,373 s on 16 vCPUs (Intel Xeon).", "PBEsol relaxation in VASP (72 atoms): 83 s on 16 vCPUs (AMD EPYC).", "PBEsol force constants in VASP (72 atoms): 302 s on 16 vCPUs (AMD EPYC)."]}